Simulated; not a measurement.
{"formula": "Ra2NiNpO6", "space_group": "Fm-3m", "property": "electric field gradients and quadrupole couplings", "method": {"name": "r²SCAN+U (U = 2.4 eV on Ni and 1 eV on Np)", "program": "dft", "known_error": "In our tests on 74 crystals, none a known magnet or with a U, 83 quadrupole couplings lay typically 10% from the measured ones, but small ones can be far off, and in four salts with nearly degenerate d orbitals Fe's Mössbauer splittings were mostly 1.6 to 3 times too large."}, "notes": ["The gradients are for atoms at rest. Vzz is the tensor's principal value of largest size. A coupling is the size of eQVzz/h, for the isotope's tabulated quadrupole moment Q (Stone, IAEA, INDC(NDS)-0833, 2021).", "Spin–orbit coupling is left out, which can move the gradients at and beside Np. In our tests it moved some heavy elements' by next to nothing, and Bi's in Bi₂Se₃ by over half.", "The gradients are those of the magnetic state, whose order, uneven filling of the orbitals or slight distortion can give a site a gradient or an asymmetry that the structure's symmetry forbids. Where it makes a site's atoms differ, the largest is given. An NQR line leaves out the hyperfine field of that order, which would split it.", "The remaining notes are on the crystal's structure and ground state.", "Nearly all the compounds of Ra from which the hull is built are copies of like elements' compounds, so a missing competing phase is likelier than usual.", "The ground state's moments on neptunium are the spins alone, without the orbital moments that spin–orbit coupling brings. The real moments on neptunium, and their order, may be quite different, or they may vanish.", "In our tests on oxides, the gap in r²SCAN with a U missed measured ones by 0.5 eV on average, and was about as often too wide as too narrow.", "With spin–orbit coupling a gap in r²SCAN+U is usually too narrow, so it needn't be nearer the real one than the gap without.", "r²SCAN+U can choose the wrong magnetic order, or give one to a crystal that really has none."], "caution": "The crystal's structure or ground state is in some doubt; see the notes after the results.", "structure": {"cell": {"a": 8.423}, "sites": [["Ra", "8c", 0.25, 0.25, 0.25], ["Ni", "4a", 0, 0, 0], ["Np", "4b", 0.5, 0.5, 0.5], ["O", "24e", 0.2532, 0, 0]], "relaxed_in": "r²SCAN+U (U = 2.4 eV on Ni and 1 eV on Np)", "starting_structure": "a guess, made by putting other elements into another crystal's structure, with its cell estimated from like compounds, by learned potentials and a fit to DFT's volumes"}, "values": {"sites": {"Ra": {"Vzz_1e21_V_per_m2": 0.0}, "Ni": {"Vzz_1e21_V_per_m2": 0.0}, "Np": {"Vzz_1e21_V_per_m2": 0.0}, "O": {"Vzz_1e21_V_per_m2": 4.83, "asymmetry": 0.0, "Vzz_axis": "along ⟨100⟩ (along its bonds to Ni and Np)", "isotope": "17O", "quadrupole_coupling_size_MHz": 2.99, "highest_NQR_line_MHz": 0.897}}}, "ground_state": {"method": "r²SCAN+U", "program": "dft", "energy_above_hull_meV_per_atom": 0, "magnetic_order": "ferromagnetic"}, "notes_on_the_results": {"notes": ["Among the atoms of O, Vzz lies along 3 different directions.", "By Löwdin's projections, O's p orbital along the axis of Vzz holds 1.54 electrons, and the two across it 1.66 each on average. These counts move charge from anions to cations, so they compare only between sites with like neighbours, and to about 0.03 electron. In our tests an imbalance of under 0.2 electron followed the gradient poorly.", "The remaining notes are on the crystal's structure and ground state.", "The electrons with a U may settle in several states, and this is the lowest that a search found in this cell."]}, "run_times": {"this_property": ["r²SCAN+U single point with electric field gradients (10 atoms, 7×7×7 k-mesh, spin-polarised): 29 s on 4 vCPUs (Intel Xeon).", "r²SCAN+U single point (10 atoms, 7×7×7 k-mesh, spin-polarised): 29 s on 4 vCPUs (Intel Xeon).", "Together these used 3.9 vCPU-minutes."]}}